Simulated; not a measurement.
{"reaction": "SiF2Cl2 → SiFCl2 + F", "what": "Loss of F from dichlorodifluorosilane as a radical, in the gas", "about": "Each species is calculated as one uncharged molecule in vacuum, in its lowest form found, whatever its form in a real solid, liquid or vapour. Molecules are chosen to fill series, and some have never been made.", "series": ["Loss of F from MF2Cl2 as a radical, in the gas", "Loss of X from SiCl2X2 as a radical, in the gas", "Loss of F from SiF2Z2 as a radical, in the gas", "Loss of F from SiFₙCl₄₋ₙ as a radical, in the gas"], "method": {"program": "The DFT code, in Gaussian basis sets, with all electrons and scalar relativity (X2C).", "structures": "Shapes, conformers and spins were searched with the learned potential OrbMol-v2. The lowest few of each spin were then relaxed in PBE0-D3(BJ), which also gave the harmonic vibrations. That used x2c-TZVPPall on C and H, and the energies' basis on other atoms.", "energies": "Single points on those structures, each with a search for lower electronic states, in x2c-TZVPPall (quadruple zeta from K on) with added diffuse functions, and with no counterpoise correction. Open shells are unrestricted, and so is a singlet where that lowers it. Each species has the spin that is lowest in ωB97M-V, which is the main method. ωB97M(2) is a double hybrid.", "CCSD(T)": "On restricted Hartree–Fock orbitals, in x2c-TZVPPall, plus MP2's change on going to x2c-QZVPPall with added diffuse functions. Hf to Hg instead have cc-pwCVTZ-PP and cc-pwCVQZ-PP, with core potentials. The valence is correlated, with any shells just under it, and the rest is frozen. It isn't extrapolated to a complete basis.", "thermal_terms": "An ideal gas at 1 bar, of rigid rotors with PBE0-D3(BJ)'s unscaled harmonic vibrations. The entropy of modes under about 100 cm⁻¹ is damped by Grimme's formula. Only one conformer counts, so entropies and free energies of floppy molecules are rough. All the methods share these terms, and the spin–orbit shift.", "charges_and_bond_orders": "Intrinsic charges and spin populations come from the DFT code's own form of intrinsic atomic orbitals, and bond orders are Wiberg–Mayer indices in similar orbitals.", "spin_orbit_coupling": "Only degenerate radicals' first-order lowering is counted, from their PBE0 orbitals, or for a free atom from the DFT code's built-in PBE atom."}, "check_against_measurements": "On 36 measured main-group bond enthalpies (nearly all to H, halogens or alkyls, and none of them to Ga or In), ωB97M-V is off by a mean of 10 kJ/mol (3.1%), and passes the marks that were set beforehand. Its changes between like molecules are 18% off, and 40 of the 40 clear ones have the right sign. The other methods' mean errors are PBE0-D3(BJ) 4.7% on 39, r²SCAN-D4 5.4% on 39, ωB97M(2) 3.3%, CCSD(T) 3.3% on 38. Cases that the two ωB97M functionals were probably fitted to don't count for those.", "check_of_the_search": "Of 139 random reactions that were searched again, with 2.5 times the effort and other random starts, 0 of 263 species and 2 of 32 saddles came out over 4 kJ/mol lower. The largest fall in a barrier was 41 kJ/mol (13%). The reaction enthalpies moved by a mean of 0.1 kJ/mol (0.04%). That leaves out 1 whose repeat hadn't ended.", "products_less_reactants": {"enthalpy_at_298_K_kJ_per_mol": {"ωB97M-V": 658.1, "PBE0-D3(BJ)": 629.2, "r²SCAN-D4": 639.2, "ωB97M(2)": 655.3, "CCSD(T)": 661.2}, "agreement": "The 5 values agree on its sign. They span 32 kJ/mol, or 5% of ωB97M-V's.", "its_parts_kJ_per_mol": {"ωB97M-V electronic energy": 665.5, "spin–orbit shift": -1.7, "PBE0-D3(BJ) zero-point energy": -9.9, "heating to 298 K": 4.2}, "PBE0-D3(BJ)_entropy_at_298_K_J_per_mol_K": 153, "ωB97M-V_Gibbs_energy_at_1_bar_kJ_per_mol": {"298 K": 613, "500 K": 581, "700 K": 550}, "D3(BJ)_dispersion's_part_of_PBE0's_value_kJ_per_mol": 1.7}, "the_broken_bond_in_PBE0-D3(BJ)": {"ligand": "F", "distances_Å": {"Si–F": 1.57}, "bond_order": 0.67, "relaxed_force_constant_N_per_m": 592, "ligand's_intrinsic_charge_e": -0.54, "ligand's_Bader_charge_e": -0.84, "electronic_energy_to_part_the_unrelaxed_fragments_kJ_per_mol": 639, "their_relaxation_afterwards_kJ_per_mol": {"the rest": -3, "the ligand": 0}}, "ceilings_on_the_rate": {"method": "A rough ceiling, as no path was searched: the equilibrium constant, times the rate at which the two products would rejoin if every collision of hard spheres 5 Å across did so, and at most kT/h. A barrier to rejoining, a change of spin or the need to line up makes the real rate lower, perhaps by powers of ten. It's the forward rate alone, in the high-pressure limit, so a small molecule at a reactor's pressure can be far slower, and a surface far faster. The rates aren't checked against measurements, and an error of 10 kJ/mol changes one 8-fold at 300 °C. The methods share their entropies, whose error can be tenfold too, and isn't in the spread.", "200 °C": {"log10_of_the_rate_per_s": {"ωB97M-V": -54.7, "PBE0-D3(BJ)": -51.5, "r²SCAN-D4": -52.6, "ωB97M(2)": -54.4, "CCSD(T)": -55.0}, "spread_across_methods_in_powers_of_ten": 3.5, "in_ωB97M-V": {"set_by": "the products' parting", "ΔH_kJ_per_mol": 659, "log10_of_the_prefactor_of_exp(−ΔH/RT)_per_s": 18.1}}, "300 °C": {"log10_of_the_rate_per_s": {"ωB97M-V": -42.0, "PBE0-D3(BJ)": -39.4, "r²SCAN-D4": -40.3, "ωB97M(2)": -41.8, "CCSD(T)": -42.3}, "spread_across_methods_in_powers_of_ten": 2.9, "in_ωB97M-V": {"set_by": "the products' parting", "ΔH_kJ_per_mol": 659, "log10_of_the_prefactor_of_exp(−ΔH/RT)_per_s": 18.1}}, "400 °C": {"log10_of_the_rate_per_s": {"ωB97M-V": -33.1, "PBE0-D3(BJ)": -30.9, "r²SCAN-D4": -31.7, "ωB97M(2)": -32.9, "CCSD(T)": -33.4}, "spread_across_methods_in_powers_of_ten": 2.5, "in_ωB97M-V": {"set_by": "the products' parting", "ΔH_kJ_per_mol": 659, "log10_of_the_prefactor_of_exp(−ΔH/RT)_per_s": 18.0}}}, "species": [{"species": "SiF2Cl2", "name": "dichlorodifluorosilane", "formula": "Cl2F2Si", "spin": "singlet", "starts_relaxed": {"by the learned potential": 16, "by DFT, until clearly higher": 3}, "in_PBE0-D3(BJ)": {"bonds_to_the_centre": [{"ligand": "F", "count": 2, "distances_Å": {"Si–F": 1.57}, "bond_order": 0.67, "relaxed_force_constant_N_per_m": 592, "ligand's_intrinsic_charge_e": -0.54}, {"ligand": "Cl", "count": 2, "distances_Å": {"Si–Cl": 2.007}, "bond_order": 0.95, "relaxed_force_constant_N_per_m": 332, "ligand's_intrinsic_charge_e": -0.29}], "angles_degrees": {"Cl–Si–Cl": [112], "Cl–Si–F": [109], "F–Si–F": [108]}, "centre's_charge_e": {"intrinsic": 1.66, "Bader": 3.17}, "dipole_moment_D": 0.69, "highest_filled_level_eV": -9.94, "orbital_gap_eV": 9.39, "zero_point_energy_kJ_per_mol": 26.0, "entropy_at_298_K_J_per_mol_K": 323, "strongest_harmonic_infrared_bands_[cm⁻¹,km/mol]": [[308, 26], [517, 28], [659, 284], [912, 181], [987, 147]], "atoms_Å": "Si 0.000 0.000 0.000; F -0.782 -1.355 -0.130; F -1.045 1.167 -0.112; Cl 0.894 0.079 1.796; Cl 1.324 0.148 -1.501"}}, {"species": "SiFCl2", "name": "dichlorofluorosilicon", "formula": "Cl2FSi", "spin": "doublet", "⟨S²⟩_in_ωB97M-V": 0.751, "starts_relaxed": {"by the learned potential": 16, "by DFT, until clearly higher": 3}, "in_PBE0-D3(BJ)": {"bonds_to_the_centre": [{"ligand": "F", "count": 1, "distances_Å": {"Si–F": 1.589}, "bond_order": 0.7, "relaxed_force_constant_N_per_m": 530, "ligand's_intrinsic_charge_e": -0.54}, {"ligand": "Cl", "count": 2, "distances_Å": {"Si–Cl": 2.039}, "bond_order": 0.99, "relaxed_force_constant_N_per_m": 282, "ligand's_intrinsic_charge_e": -0.28}], "angles_degrees": {"Cl–Si–Cl": [111], "Cl–Si–F": [108]}, "centre's_charge_e": {"intrinsic": 1.1, "Bader": 2.32}, "centre's_intrinsic_spin_population": 0.75, "dipole_moment_D": 0.81, "highest_filled_level_eV": -7.32, "orbital_gap_eV": 3.86, "zero_point_energy_kJ_per_mol": 16.1, "entropy_at_298_K_J_per_mol_K": 317, "strongest_harmonic_infrared_bands_[cm⁻¹,km/mol]": [[229, 6], [288, 12], [509, 46], [597, 207], [896, 142]], "atoms_Å": "Si 0.000 0.000 0.000; F -0.802 -1.368 -0.092; Cl -1.343 1.527 -0.150; Cl 0.945 0.054 1.806"}}, {"species": "F", "name": "fluorine atom", "formula": "F", "smiles": "[F]", "spin": "doublet", "⟨S²⟩_in_ωB97M-V": 0.752}], "run_times": ["search over shapes, conformers and spins, with the learned potential OrbMol-v2, 2 runs (4 to 5 atoms): 16 to 17 s each on 4 vCPUs (AMD EPYC).", "PBE0-D3(BJ) relaxations and vibrations, in the DFT code, 3 runs (1 to 5 atoms): 4 to 144 s each on 4 vCPUs (AMD EPYC).", "single points in four functionals, with PBE0's charges and bond orders, in the DFT code, 3 runs (1 to 5 atoms): 3 to 36 s each on 4 vCPUs (AMD EPYC).", "CCSD(T) in a triple-zeta basis, and MP2 in a quadruple-zeta one, in the DFT code, 2 runs (4 to 5 atoms): 19 to 26 s each on 8 vCPUs (AMD EPYC).", "CCSD(T) in a triple-zeta basis, and MP2 in a quadruple-zeta one, in the DFT code (1 atoms): 4 s on 4 vCPUs (AMD EPYC).", "PBE0-D3(BJ) single points of the two unrelaxed fragments, in the DFT code (4 atoms): 6 s on 4 vCPUs (AMD EPYC)."]}